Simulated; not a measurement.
{"formula": "Te", "space_group": "P3_121", "property": "point defect", "of": {"defect": "N on Te's site"}, "method": {"name": "r²SCAN+rVV10 supercell at one k-point, searched from several starting structures in PBEsol, corrected for its size, and set against HSE06's band edges, with the energies of the states that are stable or nearly so from a larger supercell of 117 atoms", "program": "VASP 6.6.1, with our DFT code for the band edges and the permittivity, and pydefect 0.10.1 for the correction", "known_error": "Twenty-four acceptors' levels were 0.26 eV from measured ones on average, and mostly too deep; formation energies were 0.5 eV off for Schottky and Frenkel pairs, nearly all in halides, and a like calculation of neutral oxygen vacancies was 0.8 eV off; those tests had no larger supercell, with which 21 acceptors' error fell from 0.22 to 0.16 eV."}, "notes": ["N₂ is taken as no richer than at 1000 K and 1 bar, and all else is at 0 K.", "Only the nearest neighbours are listed, so longer bonds may be left out.", "The remaining notes are on the crystal's structure and ground state.", "The ground state's two gaps alone don't show whether spin–orbit coupling has inverted the bands.", "With spin–orbit coupling a gap in r²SCAN+rVV10 is usually too narrow, unless the bands are inverted, so it needn't be nearer the real one than the gap without."], "caution": "Some of these results are doubtful; see the notes after them.", "values": {"host_band_gap_eV": 0.6, "stable_charges": [0, -1], "transition_levels": [{"charges": "0/-1", "above_valence_band_eV": 0.0, "below_conduction_band_eV": 0.6, "kind": "shallow acceptor"}], "formation_energy_with_fermi_level_at_valence_band_top_eV": {"+1": 3.98, "0": 3.85, "-1": 3.85}, "formation_energy_with_fermi_level_in_mid_gap_eV": 3.55, "growth_for_these_energies": {"favours_the_defect": "most", "chemical_potentials_from_elements_at_0_K_eV": {"N": -1.03, "Te": 0.0}, "in_equilibrium_with": ["N₂ gas at 1000 K and 1 bar"]}}, "structure": {"cell": {"a": 4.466, "c": 5.949}, "sites": [["Te", "3a", 0.2649, 0, "1/3"]], "relaxed_in": "r²SCAN+rVV10", "starting_structure": "a measured one from the Crystallography Open Database"}, "ground_state": {"method": "r²SCAN+rVV10", "program": "our DFT code", "energy_above_hull_meV_per_atom": 0, "magnetic_order": "none"}, "notes_on_the_results": {"notes": ["Charges from +1 to −1 were calculated, in a supercell of 54 atoms whose images lie 13.4 Å apart. There, at one mean-value k-point, away from Γ, VASP relaxed eleven defect structures with PBEsol, and then, with r²SCAN+rVV10, the best at each charge that the defect held. A relaxation stops, often at its first step in the second functional, once it is predicted to gain under 4 meV more in the first or 8 meV in the second, and that gain is counted. One that runs out of steps may have up to 50 meV left. The size correction (after Kumagai and Oba) uses a static permittivity of 38 to 54 by axis. Across a direct gap of only 0.34 eV that permittivity may be too large, and so the correction too small.", "Aligned by the mean electrostatic potential, HSE06's valence-band top lies 0.18 eV below r²SCAN+rVV10's, and its conduction-band bottom 0.15 eV above r²SCAN+rVV10's, whose gap is 0.28 eV with the supercell's settings. These values leave out spin–orbit coupling, which narrows the ground state's gap by 0.18 eV. Unless it is said below, a deep level stays put while those edges move, so its depth changes by that edge's shift.", "With r²SCAN+rVV10, VASP also relaxed the states that are stable or nearly so in a larger supercell, of 117 atoms whose images lie 17.2 Å apart, and corrected them likewise. That changed their energies by −0.11 eV at +1, −0.06 eV at 0 and −0.07 eV at −1. The results include those changes, while the structures and any other state's energy are the first cell's. Counting from the valence-band top, the first cell alone gave (0/−1) shallow, under 0.01 eV from the valence-band top by a hydrogen-like model.", "The level (0/−1) is shallow: no deeper state of its hole was found by a search that began in PBEsol, and a hydrogen-like model with a calculated band mass of 0.28 free-electron masses binds it by under 0.01 eV. No positive state was found to be stable in the gap (though the crossing (+1/−1) lies only 0.06 eV inside the valence band).", "At a charge of −1, it has 2 Te at 2.00 Å, where Te had 2 Te at 2.85 Å, and lies 0.7 Å off the site.", "At a charge of +1 it or the atoms near it can rearrange, but the best such structure that was found misses being stable by 0.12 eV where it comes nearest: it has 2 Te at 1.99 to 2.03 Å, where Te had 2 Te at 2.85 Å, and lies 1.3 Å off the site, and one Te atom has moved 0.8 Å towards the defect's site.", "The remaining notes are on the crystal's structure and ground state.", "Learned potentials relaxed some other structures of this formula and put them higher, and DFT didn't calculate them, so one may still be lower.", "In r²SCAN+rVV10, a gap as narrow as this crystal's is often half the real one, or less."]}, "run_times": {"this_property": ["Our DFT code, r²SCAN single point, 2 runs (3 atoms): 4 s (100 k-points) and 4 s (525 k-points) on 4 vCPUs.", "Our DFT code, r²SCAN single point with band energies, 5 runs (3 atoms): from 6 s (288 k-points, bands at 14 k-points) to 12 s (288 k-points, bands at 132 k-points) on 4 vCPUs, summing to 43 s.", "Our DFT code, HSE06 single point with band energies (3 atoms, 144 k-points, bands at 3 k-points): 27 s on 16 vCPUs (AMD EPYC).", "Our DFT code, r²SCAN DFPT Γ-point phonons, permittivity and Born charges with their ground state (3 atoms, 525 k-points, 972-point k-mesh for the density and further k-points of its own for the field's response): 2.9 min on 4 vCPUs (Intel Xeon Platinum 8259CL).", "pydefect, finite-size charge corrections, 12 runs: 2 to 3 s each on 4 vCPUs, summing to 27 s.", "Its runs, timed or not, include those on the perfect crystal, and any on an element, but not those behind its hull of competing phases."]}}